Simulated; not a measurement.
{"formula": "Ni20AlB14", "space_group": "Fm-3m", "property": "Bader charges", "method": {"name": "r²SCAN, with Bader's analysis of the density", "program": "our DFT code", "known_error": "In our tests on over 100 crystals, our DFT code's and VASP's mean charges of an element differed by 0.01 e in the median, and by about 0.3 e at most, in perchlorates, where our DFT code's match a calculation with all the electrons."}, "notes": ["Sites are numbered by element in the order of the structure's list, and are given only where an element's atoms differ by 0.05 e or more.", "A Bader charge is not an oxidation state: in a salt it's usually smaller, and in an alloy it also counts how the atoms share the space.", "Our own script averages the atoms' charges, and gives any maximum of the density on a bond between two like atoms of a non-metal or metalloid to those atoms.", "Electrons between the atoms, as in an electride, count as an atom's unless the density has a maximum there."], "structure": {"cell": {"a": 10.579}, "sites": [["Ni", "32f", 0.3784, 0.3784, 0.3784], ["Ni", "48h", 0, 0.1672, 0.1672], ["Al", "4a", 0, 0, 0], ["B", "24e", 0.2765, 0, 0], ["B", "32f", 0.1895, 0.1895, 0.1895]], "relaxed_in": "r²SCAN", "starting_structure": "a calculated one from the Materials Project"}, "values": {"mean_charges_e": {"Ni": 0.07, "Al": 2.17, "B": -0.25}, "charges_of_unlike_sites_e": {"Ni1": 0.23, "Ni2": -0.04}, "mean_basin_volumes_Å3": {"Ni": 9.6, "Al": 4.5, "B": 7.0}}, "ground_state": {"method": "r²SCAN", "program": "our DFT code", "energy_above_hull_meV_per_atom": 32, "magnetic_order": "none"}, "run_times": {"this_property": ["Our DFT code, r²SCAN single point with Bader charges (35 atoms, 7×7×7 k-mesh): 29 s on 16 vCPUs (AMD EPYC)."]}}